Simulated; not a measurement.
{"formula": "Zr2Pd2CuAgIn2", "space_group": "P-4m2", "property": "phonon-limited electrical resistivity", "method": {"name": "Harmonic phonons and their coupling to the electrons by linear response in r²SCAN, without spin–orbit coupling, and then the Boltzmann equation, whose result our own script scales to the converged plasma energy", "program": "dft", "known_error": "In our tests it gave 0.35 to 1.6 times the measured resistivities of 37 compounds, and typically 0.85 times."}, "notes": ["Cu and Ag are ordered here on sites with like surroundings, over which a real sample may mix them at random. The resistivity is the ordered model's. Scattering by disorder is left out, and can far outweigh the phonons', so the disordered alloy's may be many times higher.", "The mesh of phonons stands for a supercell 11 Å wide. The electrons' smearing of 0.4 eV, with which the phonons were calculated, can hide a weak charge-density wave. For the sums over the Fermi surface, the phonons and their coupling were interpolated onto a much denser mesh.", "The resistivity that is given without an axis is the inverse of the conductivity's mean over directions, the mean free path is a mean too, and the plasma energy a root mean square.", "In our tests on 20 superconductors, λ in r²SCAN was typically 1.5 times the value inferred from experiment."], "caution": "Some of these results are doubtful; see the notes after them.", "values": {"resistivity_300K_microohm_cm": 34, "resistivity_by_axis_300K_microohm_cm": {"a": 33, "c": 36}, "resistivity_rise_300K_percent_per_K": 0.35, "resistivity_77K_microohm_cm": 7.0, "resistivity_of_8nm_wire_along_best_of_three_axes_300K_microohm_cm": 54, "current_weighted_mean_free_path_300K_nm": 6.0, "drude_lifetime_300K_fs": 11, "electronic_thermal_conductivity_by_wiedemann_franz_300K_W_per_m_K": 22, "plasma_energy_eV": 3.7, "plasma_energy_by_axis_eV": {"a": 3.7, "c": 3.5}, "root_mean_square_fermi_speed_1e6_m_per_s": 0.5, "states_of_both_spins_at_fermi_level_per_eV_per_atom": 0.36, "electron_phonon_coupling_lambda": 0.36, "transport_electron_phonon_coupling": 0.39, "phonon_energy_below_which_half_of_the_transport_coupling_lies_meV": 9.0, "phonon_energy_below_which_half_of_the_resistivity_at_77K_lies_meV": 8.0}, "structure": {"cell": {"a": 4.628, "c": 6.647}, "sites": [["Zr", "2g", 0, 0.5, 0.2388], ["Pd", "1a", 0, 0, 0], ["Pd", "1c", 0.5, 0.5, 0.5], ["Cu", "1b", 0.5, 0.5, 0], ["Ag", "1d", 0, 0, 0.5], ["In", "2g", 0, 0.5, 0.7558]], "relaxed_in": "r²SCAN", "starting_structure": "a calculated one from the Open Quantum Materials Database"}, "ground_state": {"method": "r²SCAN", "program": "dft", "energy_above_hull_meV_per_atom": 19, "magnetic_order": "none"}, "notes_on_the_results": {"notes": ["In μΩ cm, the resistivity is 1207 times the transport coupling, λ_tr, over the square of the plasma energy in eV, times 0.98 for how fully 300 K excites the phonons, and times 0.99 for the rest: the current favours the states that scatter least, and the bands change within kT of the Fermi level. The rise with temperature and the value at 77 K are by Ziman's formula, which at 77 K lay 10 to 80% above the full Boltzmann equation in our tests.", "The wire is a square one along c, the best of three directions at right angles, whose walls scatter every electron diffusely. Wires in other directions may differ: in our two tests on cubic metals, they gave up to 7% more in NiAl, and about twice as much in ReO₃.", "The mean free path isn't scaled to the converged plasma energy, and its convergence with the mesh for the Fermi surface wasn't checked. With an eighth of the points on the mesh for the Fermi surface, the resistivity comes out within 1%, and the wire's differs by 1%. The full mesh's density of states is within 3% of the converged one. The phonons' own mesh wasn't refined. At q = (0, 0, 0.5), q = (0.5, 0, 0.5) and q = (0.5, 0.5, 0.5) in the reciprocal axes of the cell that is given, where a distortion would double the primitive cell, the phonons are merely interpolated, so an instability there could be missed."]}, "run_times": {"this_property": ["r²SCAN single point, 2 runs (8 atoms): 14 s (64 k-points) and 35 s (640 k-points) on 4 vCPUs (Intel Xeon).", "r²SCAN relaxation (8 atoms, 256 k-points, 2 steps): 28 s on 4 vCPUs (Intel Xeon).", "r²SCAN DFPT electron–phonon coupling with its ground state, Boltzmann resistivity and Eliashberg equations (8 atoms, 216 k-points, 8-point q-mesh, 4,096-point fine k- and q-mesh): 27 min on 60 vCPUs (Intel Xeon).", "Together these used 27 vCPU-hours."]}}